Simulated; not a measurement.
{"formula": "La2YIn", "space_group": "I4/mmm", "property": "relaxed structure and formation energy", "method": {"name": "r²SCAN", "program": "dft", "known_error": "On alloys and other crystals with few anions or none in our tests, it missed measured formation enthalpies by 0.05 eV per atom and volumes by 1.5% on average. Its competing phases and elements may have used any of our builds. Put on one zero, their energies agreed within 0.13 meV per atom in nine of ten, but about one magnetic run in fifty ended in another state."}, "notes": ["A learned potential took the relaxation's first steps, and DFT finished it. No distortion of lower symmetry was looked for, except any that an order of spins or orbitals brings, so the crystal may be unstable against one.", "The hull is built from a list of measured and predicted phases of these elements, in the same method. Most of those were relaxed by a learned potential and then loosely by DFT, which in a few left the potential's cell as it was.", "In our tests the cohesive energies of 22 transition metals missed by 0.4 eV per atom on average, and a compound carries its elements' errors in proportion.", "The states at the Fermi level are averaged over about 0.1 eV.", "The formation energy is relative to double hcp La, hcp Y (ferromagnetic in r²SCAN, unlike the real metal; the moments lower that metal by about 40 meV per Y atom) and tetragonal In."], "values": {"formation_energy_eV_per_atom": -0.346, "energy_above_hull_meV_per_atom": 38, "cohesive_energy_eV_per_atom": 3.94, "band_gap_eV": 0.0, "states_at_fermi_level_per_eV_per_atom": 1.12, "unenhanced_sommerfeld_coefficient_mJ_per_K2_per_mol_of_atoms": 2.65, "density_g_per_cm3": 6.39, "volume_Å3_per_atom": 31.29, "magnetic_order": "none", "list_of_orders": [{"order": "parallel spins", "energy_meV_per_magnetic_atom": -4.7}, {"order": "no moments", "energy_meV_per_magnetic_atom": 0}], "dimensions_of_bonding": 3, "is_polar": false, "nearest_neighbours_Å": {"La–La": 3.43, "Y–In": 3.43}, "neighbours": {"La": "4 La at 3.43 Å, 4 Y at 3.60 Å and 4 In at 3.60 Å [cuboctahedron]", "Y": "4 In at 3.43 Å and 8 La at 3.60 Å [cuboctahedron]", "In": "4 Y at 3.43 Å and 8 La at 3.60 Å [cuboctahedron]"}, "lowest_mixture_of_other_formulas": [{"formula": "La3In", "space_group": "P6_3/mmc", "share_of_atoms": 0.667, "formation_energy_eV_per_atom": -0.392, "structure_is_by_analogy": true}, {"formula": "Y2In", "space_group": "P6_3/mmc", "share_of_atoms": 0.25, "formation_energy_eV_per_atom": -0.495, "structure_is_from": "the Materials Project"}, {"formula": "Y", "share_of_atoms": 0.083}], "energy_above_that_mixture_meV_per_atom": 38}, "structure": {"cell": {"a": 4.856, "c": 10.614}, "sites": [["La", "4d", 0, 0.5, 0.25], ["Y", "2a", 0, 0, 0], ["In", "2b", 0, 0, 0.5]], "relaxed_in": "r²SCAN", "before_relaxation": {"source": "a calculated one from the Alexandria database", "space_group": "I4/mmm", "cell": {"a": 4.886, "c": 10.459}, "sites": [["La", "4d", 0, 0.5, 0.25], ["Y", "2a", 0, 0, 0], ["In", "2b", 0, 0, 0.5]]}}, "notes_on_the_results": {"notes": ["Another structure of this formula, one from Alexandria in space group P4/mmm, lies 13 meV per atom below the crystal. That structure has a formation energy of −0.359 eV per atom and 31.2 Å³ per atom, and is listed with 4 atoms in its primitive cell. On its own mesh of k-points, that structure's gap is zero in r²SCAN.", "The La₃In in the mixture lies 6 meV per atom below a measured form, which is in space group Pm-3m (COD 1538828).", "This is the lowest state found from seven collinear starts. The list's distances and energies, per La, are from rougher runs with fewer k-points, on the structure relaxed from parallel spins. With the two compared states relaxed and with the full k-points, the lowest of them loses its moments."]}, "run_times": {"relaxation_and_ground_state": ["The learned potential PET-MAD, first guess at the structure, which DFT may not use (4 atoms): 12 s on 4 vCPUs (AMD EPYC).", "r²SCAN single point, 16 runs: from 7 s (4 atoms, 245 k-points, light settings) to 35 s (8 atoms, 128 k-points, spin-polarised, light settings) on 4 vCPUs (Intel Xeon), summing to 4.8 min.", "r²SCAN relaxation, 2 runs (4 atoms, 400 k-points, spin-polarised, 5 steps): 25 to 26 s each on 4 vCPUs (Intel Xeon).", "r²SCAN relaxation, 5 runs (4 atoms, 2,025 k-points, 4 steps): from 9 s to 31 s (spin-polarised) on 16 vCPUs, summing to 1.9 min.", "r²SCAN single point with band energies (4 atoms, 400 k-points, bands at 153 k-points): 13 s on 4 vCPUs (Intel Xeon).", "Together these used 54 vCPU-minutes."]}}